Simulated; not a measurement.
{"formula": "TlBeScS3", "space_group": "Cmcm", "property": "refractive index and optical absorption", "method": {"name": "r²SCAN by independent particles, moved to HSE06's gap, without excitons, local fields, phonons or spin–orbit coupling", "program": "dft", "known_error": "In our tests on 54 crystals with direct gaps over 1.2 eV, it missed the refractive index measured below the gap by 3% on average, while Abbe numbers were about a quarter too high, and absorption near the edge was often only half the measured."}, "notes": ["If p, d or f levels of Tl form a band edge, spin–orbit coupling mixes them, which can brighten a weak or forbidden transition, though not one that parity forbids, and can shrink the spread between polarisations.", "The onsets share the error of HSE06's gap. In our tests on 56 compounds of Tl, Pb or Bi, HSE06 without spin–orbit coupling missed the measured gap by 0.5 eV on average, and was usually too wide.", "Coordinates of k are in the reciprocal axes of the conventional cell.", "The remaining notes are on the crystal's structure and ground state.", "The gap in r²SCAN is typically 20 to 30% too narrow, by our tests."], "values": {"refractive_index_at_long_wavelengths": 2.49, "electronic_permittivity": 6.22, "refractive_index_at_589_nm": 2.66, "refractive_index_at_589_nm_by_polarisation": {"along a": 2.71, "along b": 2.64, "along c": 2.63}, "birefringence_at_long_wavelengths": 0.057, "birefringence_at_589_nm": 0.073, "abbe_number": 11, "onset_of_direct_absorption_at_1_per_μm_eV": 2.95, "onset_above_band_gap_eV": 0.29, "onset_of_direct_absorption_at_10_per_μm_eV": 3.36, "direct_absorption_at_589_nm_per_μm": 0, "efficiency_of_an_ideal_solar_cell_0.5_μm_thick_by_direct_absorption_percent": 5.1}, "structure": {"cell": {"a": 3.669, "b": 14.32, "c": 9.867}, "sites": [["Tl", "4c", 0, 0.2538, 0.25], ["Be", "4c", 0, 0.5367, 0.25], ["Sc", "4a", 0, 0, 0], ["S", "4c", 0, 0.9482, 0.25], ["S", "8f", 0, 0.3848, 0.5713]], "relaxed_in": "r²SCAN", "starting_structure": "a calculated one from the Open Quantum Materials Database"}, "ground_state": {"method": "r²SCAN", "program": "dft", "energy_above_hull_meV_per_atom": 37, "magnetic_order": "none"}, "notes_on_the_results": {"notes": ["Every transition is moved up by 0.60 eV, which makes the least direct gap 2.76 eV, as in HSE06. The band gap in HSE06 is 2.66 eV, and without phonons nothing is absorbed between the two.", "The transition across r²SCAN's least direct gap, at the zone-boundary point k = (0, 1, 0), is weak: its Kane energy 2|p|²/m is 0.09 eV, as a mean over polarisations (0.00 along a, 0.26 along b and 0.00 along c). The first transition at that point whose mean Kane energy is 1 eV or more lies 0.53 eV higher.", "Some polarisation reaches 1 per μm at 2.83 eV, and at 3.17 eV all of them do, a spread of 0.34 eV. By axis, it is first reached at 3.17 eV along a, 2.97 eV along b and 2.83 eV along c.", "Up to 10 eV, the mean ε₂, smoothed by 0.1 eV, has a peak of 11 at 4.9 eV.", "Sunlight (AM1.5G) offers 4.4 mA/cm² above the band gap of 2.66 eV, of which a film 500 nm thick on a mirror, with no reflection at its front, absorbs 2.4 by direct transitions. With only the radiative loss of a perfect absorber with that gap, a film's efficiency would be 5.1%.", "Spin–orbit coupling, which is left out, narrows the band gap by 0.20 eV, but hardly changes the least direct one."]}, "run_times": {"this_property": ["HSE06 single point (12 atoms, 48 k-points): 14 s on 16 vCPUs (Intel Xeon).", "r²SCAN single point with independent-particle optics (12 atoms, 81 k-points, 104 bands, k·p interpolation between the k-points): 54 s on 4 vCPUs (Intel Xeon).", "r²SCAN single point with independent-particle optics (12 atoms, 81 k-points, 1 k-point for the optics, 31 empty bands): 19 s on 4 vCPUs (Intel Xeon).", "Together these used 8.6 vCPU-minutes."]}}